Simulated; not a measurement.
{"material": "amorphous Si₀.₆Zr₀.₄O₂ on 4H-SiC", "family": "amorphous insulators on GaN and silicon carbide", "design": {"channel": "4H-SiC", "host": "Si", "guest": "Zr", "share": 0.4, "nitrogen": 0}, "what": "one periodic stack of amorphous Si₀.₆Zr₀.₄O₂ and 4H-SiC(0001), with two interfaces", "formula": "Zr14C120H24O82Si141", "method": "Quenched from the melt with the learned potential PET-MAD, and partly relaxed in r²SCAN with the channel's inner planes held. The barriers use this stack's line-up, HSE06 edges for the channel, and dielectric-dependent PBE0 edges for the vibrating glass. The channel is two mirrored halves, whose backs are capped with hydrogen and face each other across a gap.", "check_against_measurements": {"summary": "Barriers for holes were compared with 18 photoemission values from three groups, mostly of simple oxides on GaN. A change of insulator within one group's values was 0.63 eV off, against 1.03 eV for predicting no change, but among the metal oxides alone it was hardly better than predicting no change. Barriers for electrons failed the same check (1.6 eV off, no better than no change), and oxynitrides, the interface's own dipole and the other properties are unchecked.", "properties": {"barrier for holes": {"bar": "missed, with an error in a change of 0.63 eV, where 0.5 was allowed and predicting no change gives 1.03", "least_change_taken_as_resolved": "0.65 eV"}}, "failed": {"barrier for electrons": "an error in a change of 1.63 eV, against a bar of 0.50 and 1.60 for predicting no change"}}, "known_limit": "Against 12 measured cases on GaN and SiC, ten of this method's conduction edges were within about 0.8 eV, as often high as low. MgO's was about 3 eV too low, and that of an oxide of Al and Ti 1.5 eV too high. So a change in the barrier for electrons between insulators was no better than predicting none.", "caveats": ["By our own rule, a cell is partly crystallised if its cations' strongest Bragg peak is over half a perfect crystal's. Glassy ones have 0.15 to 0.4 of it, and some lie between.", "The hybrid's gaps of these glasses can miss those of real films by about 2 eV either way. Silica's is 9.9 eV against a measured 8.9 (Afanas'ev and Stesmans, 2000), and MgO's barriers on GaN are 2.3 eV for holes and 0.1 for electrons, against a measured 1.2 and 2.8 (Supardan and colleagues, 2019)."], "against_photoemission": "This very pair wasn't compared. In the check's SiO₂ on 4H-SiC, the insulator's conduction edge over the channel's valence edge is 0.13 eV above one group's measured value, and the barrier for holes is 0.88 eV above one group's measured value. This design may miss by another amount.", "quench_ps": 13.8, "partly_crystallised": false, "strongest_bragg_peak_of_the_cations": 0.209, "barriers_ev": {"electrons": 2.401, "holes": 2.205}, "r2scan_gap_at_one_k_point_ev": 3.007, "largest_force_left_ev_angstrom": 0.109, "structure_from_learned_potential": {"lattice_angstrom": [[9.228, 5.328, 0.0], [-9.228, 5.328, 0.0], [0.0, 0.0, 45.395]], "sites_fractional": [["Si", 0.9984, 0.4994, 0.6019], ["Si", 0.1607, 0.8292, 0.6031], ["Si", 0.9974, 0.0006, 0.6068], ["Si", 0.1644, 0.3355, 0.6036], ["Si", 0.3318, 0.6686, 0.6019], ["Si", 0.3338, 0.1638, 0.6051], ["Si", 0.4981, 0.5043, 0.6031], ["Si", 0.6634, 0.8338, 0.603], ["Si", 0.4994, 0.0023, 0.6031], ["Si", 0.664, 0.3349, 0.6032], ["Si", 0.8296, 0.6665, 0.6039], ["Si", 0.8356, 0.1725, 0.6046], ["C", 0.165, 0.6664, 0.5891], ["C", 0.3302, 0.9981, 0.5899], ["C", 0.1663, 0.1666, 0.5922], ["C", 0.3313, 0.5004, 0.5894], ["C", 0.4989, 0.8361, 0.589], ["C", 0.4958, 0.3345, 0.5904], ["C", 0.6649, 0.668, 0.5891], ["C", 0.8324, 0.0022, 0.5917], ["C", 0.6674, 0.1689, 0.5902], ["C", 0.832, 0.5013, 0.5895], ["C", 0.9963, 0.8349, 0.5907], ["C", 0.9994, 0.3333, 0.5884], ["Si", 0.1665, 0.6667, 0.5478], ["Si", 0.3326, 0.9996, 0.5483], ["Si", 0.1665, 0.1662, 0.5492], ["Si", 0.3328, 0.4996, 0.5479], ["Si", 0.4999, 0.8341, 0.5478], ["Si", 0.4988, 0.3335, 0.5484], ["Si", 0.6664, 0.6667, 0.548], ["Si", 0.8335, 0.0005, 0.549], ["Si", 0.6673, 0.1671, 0.5484], ["Si", 0.833, 0.5002, 0.5481], ["Si", 0.9991, 0.8341, 0.5487], ["Si", 0.9997, 0.333, 0.5477], ["C", 0.1667, 0.5, 0.5345], ["C", 0.3333, 0.8333, 0.5345], ["C", 0.1667, 1.0, 0.5345], ["C", 0.3333, 0.3333, 0.5345], ["C", 0.5, 0.6667, 0.5345], ["C", 0.5, 0.1667, 0.5345], ["C", 0.6667, 0.5, 0.5345], ["C", 0.8333, 0.8333, 0.5345], ["C", 0.6667, 1.0, 0.5345], ["C", 0.8333, 0.3333, 0.5345], ["C", 0.0, 0.6667, 0.5345], ["C", 0.0, 0.1667, 0.5345], ["Si", 0.1667, 0.5, 0.4928], ["Si", 0.3333, 0.8333, 0.4928], ["Si", 0.1667, 1.0, 0.4928], ["Si", 0.3333, 0.3333, 0.4928], ["Si", 0.5, 0.6667, 0.4928], ["Si", 0.5, 0.1667, 0.4928], ["Si", 0.6667, 0.5, 0.4928], ["Si", 0.8333, 0.8333, 0.4928], ["Si", 0.6667, 1.0, 0.4928], ["Si", 0.8333, 0.3333, 0.4928], ["Si", 0.0, 0.6667, 0.4928], ["Si", 0.0, 0.1667, 0.4928], ["C", 0.1667, 0.6667, 0.4789], ["C", 0.3333, 0.0, 0.4789], ["C", 0.1667, 0.1667, 0.4789], ["C", 0.3333, 0.5, 0.4789], ["C", 0.5, 0.8333, 0.4789], ["C", 0.5, 0.3333, 0.4789], ["C", 0.6667, 0.6667, 0.4789], ["C", 0.8333, 0.0, 0.4789], ["C", 0.6667, 0.1667, 0.4789], ["C", 0.8333, 0.5, 0.4789], ["C", 0.0, 0.8333, 0.4789], ["C", 0.0, 0.3333, 0.4789], ["Si", 0.1667, 0.6667, 0.4373], ["Si", 0.3333, 0.0, 0.4373], ["Si", 0.1667, 0.1667, 0.4373], ["Si", 0.3333, 0.5, 0.4373], ["Si", 0.5, 0.8333, 0.4373], ["Si", 0.5, 0.3333, 0.4373], ["Si", 0.6667, 0.6667, 0.4373], ["Si", 0.8333, 0.0, 0.4373], ["Si", 0.6667, 0.1667, 0.4373], ["Si", 0.8333, 0.5, 0.4373], ["Si", 0.0, 0.8333, 0.4373], ["Si", 0.0, 0.3333, 0.4373], ["C", 1.0, 0.5, 0.4235], ["C", 0.1667, 0.8333, 0.4235], ["C", 0.0, 0.0, 0.4235], ["C", 0.1667, 0.3333, 0.4235], ["C", 0.3333, 0.6667, 0.4235], ["C", 0.3333, 0.1667, 0.4235], ["C", 0.5, 0.5, 0.4235], ["C", 0.6667, 0.8333, 0.4235], ["C", 0.5, 1.0, 0.4235], ["C", 0.6667, 0.3333, 0.4235], ["C", 0.8333, 0.6667, 0.4235], ["C", 0.8333, 0.1667, 0.4235], ["Si", 1.0, 0.5, 0.3818], ["Si", 0.1667, 0.8333, 0.3818], ["Si", 0.0, 0.0, 0.3818], ["Si", 0.1667, 0.3333, 0.3818], ["Si", 0.3333, 0.6667, 0.3818], ["Si", 0.3333, 0.1667, 0.3818], ["Si", 0.5, 0.5, 0.3818], ["Si", 0.6667, 0.8333, 0.3818], ["Si", 0.5, 1.0, 0.3818], ["Si", 0.6667, 0.3333, 0.3818], ["Si", 0.8333, 0.6667, 0.3818], ["Si", 0.8333, 0.1667, 0.3818], ["C", 0.1667, 0.6667, 0.3679], ["C", 0.3333, 0.0, 0.3679], ["C", 0.1667, 0.1667, 0.3679], ["C", 0.3333, 0.5, 0.3679], ["C", 0.5, 0.8333, 0.3679], ["C", 0.5, 0.3333, 0.3679], ["C", 0.6667, 0.6667, 0.3679], ["C", 0.8333, 0.0, 0.3679], ["C", 0.6667, 0.1667, 0.3679], ["C", 0.8333, 0.5, 0.3679], ["C", 0.0, 0.8333, 0.3679], ["C", 0.0, 0.3333, 0.3679], ["H", 0.1667, 0.6667, 0.3444], ["H", 0.3333, 0.0, 0.3444], ["H", 0.1667, 0.1667, 0.3444], ["H", 0.3333, 0.5, 0.3444], ["H", 0.5, 0.8333, 0.3444], ["H", 0.5, 0.3333, 0.3444], ["H", 0.6667, 0.6667, 0.3444], ["H", 0.8333, 0.0, 0.3444], ["H", 0.6667, 0.1667, 0.3444], ["H", 0.8333, 0.5, 0.3444], ["H", 0.0, 0.8333, 0.3444], ["H", 0.0, 0.3333, 0.3444], ["Si", 0.9995, 0.5091, 0.0011], ["Si", 0.1729, 0.8394, 0.0011], ["Si", 0.0001, 0.003, 0.0005], ["Si", 0.1701, 0.3386, 0.9985], ["Si", 0.3271, 0.6627, 0.998], ["Si", 0.3338, 0.1662, 0.0015], ["Si", 0.5038, 0.5022, 0.9996], ["Si", 0.6696, 0.836, 0.0], ["Si", 0.5019, 0.005, 0.0012], ["Si", 0.6692, 0.3424, 0.0002], ["Si", 0.8384, 0.6741, 0.0005], ["Si", 0.8352, 0.1717, 0.9988], ["C", 0.1691, 0.6709, 0.0143], ["C", 0.3362, 0.003, 0.0161], ["C", 0.1669, 0.1705, 0.0128], ["C", 0.3366, 0.5026, 0.013], ["C", 0.4989, 0.8326, 0.0117], ["C", 0.5001, 0.3354, 0.014], ["C", 0.669, 0.6693, 0.0138], ["C", 0.8338, 0.0046, 0.014], ["C", 0.6699, 0.1734, 0.0131], ["C", 0.833, 0.5058, 0.0148], ["C", 0.0042, 0.838, 0.0142], ["C", 0.0026, 0.3391, 0.0125], ["Si", 0.1675, 0.6675, 0.0556], ["Si", 0.3337, 0.0003, 0.0565], ["Si", 0.1664, 0.1675, 0.0552], ["Si", 0.3339, 0.5005, 0.055], ["Si", 0.4993, 0.8325, 0.0548], ["Si", 0.5001, 0.3337, 0.0556], ["Si", 0.667, 0.6669, 0.0555], ["Si", 0.8333, 0.001, 0.0554], ["Si", 0.6674, 0.1681, 0.0552], ["Si", 0.833, 0.5011, 0.056], ["Si", 0.0007, 0.8339, 0.0557], ["Si", 0.0005, 0.3341, 0.0549], ["C", 0.1667, 0.5, 0.0692], ["C", 0.3333, 0.8333, 0.0692], ["C", 0.1667, 1.0, 0.0692], ["C", 0.3333, 0.3333, 0.0692], ["C", 0.5, 0.6667, 0.0692], ["C", 0.5, 0.1667, 0.0692], ["C", 0.6667, 0.5, 0.0692], ["C", 0.8333, 0.8333, 0.0692], ["C", 0.6667, 1.0, 0.0692], ["C", 0.8333, 0.3333, 0.0692], ["C", 0.0, 0.6667, 0.0692], ["C", 0.0, 0.1667, 0.0692], ["Si", 0.1667, 0.5, 0.1109], ["Si", 0.3333, 0.8333, 0.1109], ["Si", 0.1667, 1.0, 0.1109], ["Si", 0.3333, 0.3333, 0.1109], ["Si", 0.5, 0.6667, 0.1109], ["Si", 0.5, 0.1667, 0.1109], ["Si", 0.6667, 0.5, 0.1109], ["Si", 0.8333, 0.8333, 0.1109], ["Si", 0.6667, 1.0, 0.1109], ["Si", 0.8333, 0.3333, 0.1109], ["Si", 0.0, 0.6667, 0.1109], ["Si", 0.0, 0.1667, 0.1109], ["C", 0.1667, 0.6667, 0.1248], ["C", 0.3333, 0.0, 0.1248], ["C", 0.1667, 0.1667, 0.1248], ["C", 0.3333, 0.5, 0.1248], ["C", 0.5, 0.8333, 0.1248], ["C", 0.5, 0.3333, 0.1248], ["C", 0.6667, 0.6667, 0.1248], ["C", 0.8333, 0.0, 0.1248], ["C", 0.6667, 0.1667, 0.1248], ["C", 0.8333, 0.5, 0.1248], ["C", 0.0, 0.8333, 0.1248], ["C", 0.0, 0.3333, 0.1248], ["Si", 0.1667, 0.6667, 0.1664], ["Si", 0.3333, 0.0, 0.1664], ["Si", 0.1667, 0.1667, 0.1664], ["Si", 0.3333, 0.5, 0.1664], ["Si", 0.5, 0.8333, 0.1664], ["Si", 0.5, 0.3333, 0.1664], ["Si", 0.6667, 0.6667, 0.1664], ["Si", 0.8333, 0.0, 0.1664], ["Si", 0.6667, 0.1667, 0.1664], ["Si", 0.8333, 0.5, 0.1664], ["Si", 0.0, 0.8333, 0.1664], ["Si", 0.0, 0.3333, 0.1664], ["C", 1.0, 0.5, 0.1801], ["C", 0.1667, 0.8333, 0.1801], ["C", 0.0, 0.0, 0.1801], ["C", 0.1667, 0.3333, 0.1801], ["C", 0.3333, 0.6667, 0.1801], ["C", 0.3333, 0.1667, 0.1801], ["C", 0.5, 0.5, 0.1801], ["C", 0.6667, 0.8333, 0.1801], ["C", 0.5, 1.0, 0.1801], ["C", 0.6667, 0.3333, 0.1801], ["C", 0.8333, 0.6667, 0.1801], ["C", 0.8333, 0.1667, 0.1801], ["Si", 1.0, 0.5, 0.2219], ["Si", 0.1667, 0.8333, 0.2219], ["Si", 0.0, 0.0, 0.2219], ["Si", 0.1667, 0.3333, 0.2219], ["Si", 0.3333, 0.6667, 0.2219], ["Si", 0.3333, 0.1667, 0.2219], ["Si", 0.5, 0.5, 0.2219], ["Si", 0.6667, 0.8333, 0.2219], ["Si", 0.5, 1.0, 0.2219], ["Si", 0.6667, 0.3333, 0.2219], ["Si", 0.8333, 0.6667, 0.2219], ["Si", 0.8333, 0.1667, 0.2219], ["C", 0.1667, 0.6667, 0.2358], ["C", 0.3333, 0.0, 0.2358], ["C", 0.1667, 0.1667, 0.2358], ["C", 0.3333, 0.5, 0.2358], ["C", 0.5, 0.8333, 0.2358], ["C", 0.5, 0.3333, 0.2358], ["C", 0.6667, 0.6667, 0.2358], ["C", 0.8333, 0.0, 0.2358], ["C", 0.6667, 0.1667, 0.2358], ["C", 0.8333, 0.5, 0.2358], ["C", 0.0, 0.8333, 0.2358], ["C", 0.0, 0.3333, 0.2358], ["H", 0.1667, 0.6667, 0.2593], ["H", 0.3333, 0.0, 0.2593], ["H", 0.1667, 0.1667, 0.2593], ["H", 0.3333, 0.5, 0.2593], ["H", 0.5, 0.8333, 0.2593], ["H", 0.5, 0.3333, 0.2593], ["H", 0.6667, 0.6667, 0.2593], ["H", 0.8333, 0.0, 0.2593], ["H", 0.6667, 0.1667, 0.2593], ["H", 0.8333, 0.5, 0.2593], ["H", 0.0, 0.8333, 0.2593], ["H", 0.0, 0.3333, 0.2593], ["Si", 0.6773, 0.5503, 0.8803], ["Zr", 0.5257, 0.5922, 0.7855], ["O", 0.6925, 0.8337, 0.9642], ["Zr", 0.6873, 0.4951, 0.667], ["O", 0.3094, 0.9356, 0.6806], ["O", 0.0595, 0.4387, 0.9239], ["O", 0.6038, 0.4705, 0.76], ["O", 0.4044, 0.9138, 0.8689], ["O", 0.0233, 0.3855, 0.6882], ["O", 0.2367, 0.1229, 0.8208], ["O", 0.6439, 0.0455, 0.7149], ["O", 0.4669, 0.4423, 0.8151], ["O", 0.3781, 0.916, 0.798], ["O", 0.9586, 0.5046, 0.7357], ["O", 0.3336, 0.5197, 0.9143], ["O", 0.3482, 0.6694, 0.6379], ["Si", 0.558, 0.9258, 0.8783], ["O", 0.6382, 0.8151, 0.6389], ["O", 0.221, 0.7295, 0.7577], ["O", 0.5992, 0.3891, 0.8664], ["Si", 0.1454, 0.8134, 0.6739], ["O", 0.3373, 0.6272, 0.8601], ["O", 0.8637, 0.1701, 0.8253], ["O", 0.7115, 0.5486, 0.9176], ["Zr", 0.9333, 0.5618, 0.9265], ["O", 0.6891, 0.7423, 0.8044], ["O", 0.198, 0.8619, 0.9651], ["O", 0.6784, 0.3761, 0.9643], ["O", 0.4629, 0.2155, 0.7847], ["O", 0.1366, 0.6157, 0.8102], ["Zr", 0.9583, 0.6226, 0.833], ["O", 0.4801, 0.6927, 0.687], ["Zr", 0.9655, 0.2082, 0.7803], ["O", 0.9937, 0.0035, 0.6427], ["O", 0.8317, 0.4756, 0.688], ["Si", 0.4919, 0.679, 0.6525], ["O", 0.8396, 0.8548, 0.9154], ["O", 0.958, 0.1675, 0.7373], ["O", 0.9805, 0.9847, 0.9645], ["O", 0.6049, 0.7356, 0.7398], ["O", 0.175, 0.9539, 0.7722], ["Si", 0.2047, 0.5965, 0.7791], ["O", 0.4024, 0.9994, 0.7398], ["O", 0.3645, 0.0116, 0.9177], ["O", 0.7921, 0.3596, 0.9078], ["O", 0.1806, 0.3512, 0.9623], ["Zr", 0.8019, 0.4585, 0.7634], ["O", 0.8328, 0.1743, 0.9629], ["Si", 0.5907, 0.4285, 0.9419], ["O", 0.6203, 0.2661, 0.7386], ["Zr", 0.2137, 0.9172, 0.8836], ["O", 0.8473, 0.7004, 0.9635], ["O", 0.8123, 0.6545, 0.6395], ["O", 0.6473, 0.3368, 0.6384], ["O", 0.66, 0.0813, 0.8948], ["Zr", 0.779, 0.9386, 0.8213], ["O", 0.3323, 0.1443, 0.9659], ["O", 0.4882, 0.2978, 0.9214], ["Si", 0.0006, 0.995, 0.6791], ["Zr", 0.1926, 0.2806, 0.7276], ["Si", 0.9857, 0.5105, 0.7008], ["O", 0.9888, 0.5376, 0.9667], ["O", 0.5007, 0.0145, 0.639], ["Zr", 0.755, 0.966, 0.7323], ["O", 0.1484, 0.3447, 0.6397], ["O", 0.0016, 0.4859, 0.6377], ["O", 0.3646, 0.25, 0.7311], ["O", 0.8167, 0.3125, 0.7889], ["O", 0.5217, 0.7961, 0.9011], ["O", 0.5941, 0.5391, 0.7], ["O", 0.3545, 0.4966, 0.7293], ["O", 0.0824, 0.7244, 0.9066], ["O", 0.9801, 0.0201, 0.7981], ["Si", 0.5092, 0.6131, 0.7149], ["O", 0.0374, 0.866, 0.6856], ["Si", 0.0075, 0.3494, 0.653], ["O", 0.5953, 0.8963, 0.8448], ["O", 0.0967, 0.0041, 0.8923], ["Si", 0.1495, 0.0706, 0.7909], ["Si", 0.7881, 0.271, 0.8252], ["O", 0.3698, 0.649, 0.7919], ["Zr", 0.3335, 0.7741, 0.8314], ["O", 0.517, 0.4973, 0.9633], ["Si", 0.8387, 0.8442, 0.9502], ["Si", 0.4215, 0.0734, 0.6613], ["Zr", 0.5482, 0.2051, 0.8904], ["Si", 0.2974, 0.9033, 0.7672], ["O", 0.8714, 0.6056, 0.7937], ["O", 0.3459, 0.1471, 0.6413], ["O", 0.7599, 0.0168, 0.7758], ["Zr", 0.8663, 0.2293, 0.9206], ["O", 0.8494, 0.9431, 0.696], ["O", 0.1194, 0.4287, 0.7692], ["O", 0.2937, 0.631, 0.9624], ["O", 0.1425, 0.8051, 0.6382], ["O", 0.8893, 0.4196, 0.843], ["O", 0.4877, 0.0113, 0.9655], ["Si", 0.4928, 0.2953, 0.7539], ["Si", 0.9374, 0.9794, 0.8902], ["O", 0.945, 0.1296, 0.8991], ["O", 0.8649, 0.9251, 0.8587], ["Si", 0.5399, 0.1106, 0.7199], ["O", 0.5215, 0.1747, 0.6881], ["O", 0.8331, 0.6425, 0.8651], ["Zr", 0.4493, 0.2548, 0.828], ["O", 0.5014, 0.532, 0.6402], ["O", 0.8634, 0.2023, 0.6407], ["O", 0.1525, 0.7964, 0.846], ["O", 0.6224, 0.2014, 0.8356], ["O", 0.1131, 0.666, 0.6899], ["Si", 0.3425, 0.0068, 0.9523], ["O", 0.1739, 0.213, 0.771], ["Si", 0.4313, 0.6301, 0.888], ["O", 0.56, 0.6009, 0.8783], ["O", 0.1247, 0.1508, 0.6923], ["O", 0.3718, 0.1341, 0.8671], ["Si", 0.2172, 0.4882, 0.94]]}, "structure_after_r2scan": {"lattice_angstrom": [[9.228, 5.328, 0.0], [-9.228, 5.328, 0.0], [0.0, 0.0, 45.395]], "sites_fractional": [["Si", 0.9985, 0.4971, 0.6019], ["Si", 0.1611, 0.8262, 0.603], ["Si", 0.9982, 0.9975, 0.6065], ["Si", 0.1647, 0.333, 0.6034], ["Si", 0.3325, 0.6661, 0.6022], ["Si", 0.3348, 0.161, 0.6055], ["Si", 0.4989, 0.502, 0.603], ["Si", 0.6635, 0.8313, 0.6031], ["Si", 0.4997, 0.9992, 0.6026], ["Si", 0.665, 0.3324, 0.6032], ["Si", 0.8305, 0.6647, 0.6037], ["Si", 0.8352, 0.169, 0.6041], ["C", 0.1656, 0.6638, 0.5892], ["C", 0.3302, 0.9956, 0.5899], ["C", 0.1673, 0.1646, 0.5924], ["C", 0.3316, 0.4981, 0.5895], ["C", 0.4992, 0.8335, 0.589], ["C", 0.4967, 0.3323, 0.5907], ["C", 0.6657, 0.6662, 0.5892], ["C", 0.8327, 0.9994, 0.5917], ["C", 0.6674, 0.1665, 0.59], ["C", 0.8324, 0.4992, 0.5895], ["C", 0.9974, 0.8328, 0.5905], ["C", 0.9995, 0.3312, 0.5883], ["Si", 0.1667, 0.6661, 0.5479], ["Si", 0.3323, 0.9991, 0.5484], ["Si", 0.1669, 0.1659, 0.5493], ["Si", 0.3329, 0.4992, 0.548], ["Si", 0.4999, 0.8336, 0.5479], ["Si", 0.4988, 0.3331, 0.5486], ["Si", 0.6666, 0.6665, 0.548], ["Si", 0.8333, 0.9998, 0.549], ["Si", 0.6674, 0.1668, 0.5484], ["Si", 0.8331, 0.4998, 0.5482], ["Si", 0.9992, 0.8335, 0.5487], ["Si", 0.9997, 0.3327, 0.5477], ["C", 0.1667, 0.5, 0.5345], ["C", 0.3333, 0.8333, 0.5345], ["C", 0.1667, 1.0, 0.5345], ["C", 0.3333, 0.3333, 0.5345], ["C", 0.5, 0.6667, 0.5345], ["C", 0.5, 0.1667, 0.5345], ["C", 0.6667, 0.5, 0.5345], ["C", 0.8333, 0.8333, 0.5345], ["C", 0.6667, 1.0, 0.5345], ["C", 0.8333, 0.3333, 0.5345], ["C", 0.0, 0.6667, 0.5345], ["C", 0.0, 0.1667, 0.5345], ["Si", 0.1667, 0.5, 0.4928], ["Si", 0.3333, 0.8333, 0.4928], ["Si", 0.1667, 1.0, 0.4928], ["Si", 0.3333, 0.3333, 0.4928], ["Si", 0.5, 0.6667, 0.4928], ["Si", 0.5, 0.1667, 0.4928], ["Si", 0.6667, 0.5, 0.4928], ["Si", 0.8333, 0.8333, 0.4928], ["Si", 0.6667, 1.0, 0.4928], ["Si", 0.8333, 0.3333, 0.4928], ["Si", 0.0, 0.6667, 0.4928], ["Si", 0.0, 0.1667, 0.4928], ["C", 0.1667, 0.6667, 0.4789], ["C", 0.3333, 0.0, 0.4789], ["C", 0.1667, 0.1667, 0.4789], ["C", 0.3333, 0.5, 0.4789], ["C", 0.5, 0.8333, 0.4789], ["C", 0.5, 0.3333, 0.4789], ["C", 0.6667, 0.6667, 0.4789], ["C", 0.8333, 0.0, 0.4789], ["C", 0.6667, 0.1667, 0.4789], ["C", 0.8333, 0.5, 0.4789], ["C", 0.0, 0.8333, 0.4789], ["C", 0.0, 0.3333, 0.4789], ["Si", 0.1667, 0.6667, 0.4373], ["Si", 0.3333, 0.0, 0.4373], ["Si", 0.1667, 0.1667, 0.4373], ["Si", 0.3333, 0.5, 0.4373], ["Si", 0.5, 0.8333, 0.4373], ["Si", 0.5, 0.3333, 0.4373], ["Si", 0.6667, 0.6667, 0.4373], ["Si", 0.8333, 0.0, 0.4373], ["Si", 0.6667, 0.1667, 0.4373], ["Si", 0.8333, 0.5, 0.4373], ["Si", 0.0, 0.8333, 0.4373], ["Si", 0.0, 0.3333, 0.4373], ["C", 1.0, 0.5, 0.4235], ["C", 0.1667, 0.8333, 0.4235], ["C", 0.0, 0.0, 0.4235], ["C", 0.1667, 0.3333, 0.4235], ["C", 0.3333, 0.6667, 0.4235], ["C", 0.3333, 0.1667, 0.4235], ["C", 0.5, 0.5, 0.4235], ["C", 0.6667, 0.8333, 0.4235], ["C", 0.5, 1.0, 0.4235], ["C", 0.6667, 0.3333, 0.4235], ["C", 0.8333, 0.6667, 0.4235], ["C", 0.8333, 0.1667, 0.4235], ["Si", 1.0, 0.5, 0.3818], ["Si", 0.1667, 0.8333, 0.3818], ["Si", 0.0, 0.0, 0.3818], ["Si", 0.1667, 0.3333, 0.3818], ["Si", 0.3333, 0.6667, 0.3818], ["Si", 0.3333, 0.1667, 0.3818], ["Si", 0.5, 0.5, 0.3818], ["Si", 0.6667, 0.8333, 0.3818], ["Si", 0.5, 1.0, 0.3818], ["Si", 0.6667, 0.3333, 0.3818], ["Si", 0.8333, 0.6667, 0.3818], ["Si", 0.8333, 0.1667, 0.3818], ["C", 0.1667, 0.6667, 0.3679], ["C", 0.3333, 0.0, 0.3679], ["C", 0.1667, 0.1667, 0.3679], ["C", 0.3333, 0.5, 0.3679], ["C", 0.5, 0.8333, 0.3679], ["C", 0.5, 0.3333, 0.3679], ["C", 0.6667, 0.6667, 0.3679], ["C", 0.8333, 0.0, 0.3679], ["C", 0.6667, 0.1667, 0.3679], ["C", 0.8333, 0.5, 0.3679], ["C", 0.0, 0.8333, 0.3679], ["C", 0.0, 0.3333, 0.3679], ["H", 0.1667, 0.6667, 0.3444], ["H", 0.3333, 0.0, 0.3444], ["H", 0.1667, 0.1667, 0.3444], ["H", 0.3333, 0.5, 0.3444], ["H", 0.5, 0.8333, 0.3444], ["H", 0.5, 0.3333, 0.3444], ["H", 0.6667, 0.6667, 0.3444], ["H", 0.8333, 0.0, 0.3444], ["H", 0.6667, 0.1667, 0.3444], ["H", 0.8333, 0.5, 0.3444], ["H", 0.0, 0.8333, 0.3444], ["H", 0.0, 0.3333, 0.3444], ["Si", 0.999, 0.5046, 0.001], ["Si", 0.1711, 0.8351, 0.0014], ["Si", 0.9998, 0.9993, 0.0006], ["Si", 0.17, 0.3351, 0.9989], ["Si", 0.3267, 0.6591, 0.9979], ["Si", 0.3326, 0.1627, 0.0014], ["Si", 0.5039, 0.499, 0.9995], ["Si", 0.6701, 0.8331, 0.9995], ["Si", 0.5012, 0.0019, 0.0009], ["Si", 0.6687, 0.3382, 0.0005], ["Si", 0.8376, 0.6696, 0.0011], ["Si", 0.8353, 0.1683, 0.9988], ["C", 0.1685, 0.6674, 0.0142], ["C", 0.3355, 0.9999, 0.0161], ["C", 0.1664, 0.1673, 0.013], ["C", 0.3369, 0.5, 0.0129], ["C", 0.4991, 0.8302, 0.0112], ["C", 0.4994, 0.332, 0.0139], ["C", 0.6683, 0.6664, 0.0138], ["C", 0.8336, 0.0016, 0.0139], ["C", 0.6695, 0.1697, 0.013], ["C", 0.8329, 0.5021, 0.0149], ["C", 0.0034, 0.8346, 0.0145], ["C", 0.0025, 0.3359, 0.0126], ["Si", 0.1674, 0.6669, 0.0555], ["Si", 0.3337, 0.9998, 0.0564], ["Si", 0.1662, 0.1668, 0.0552], ["Si", 0.334, 0.5001, 0.0549], ["Si", 0.4993, 0.8319, 0.0545], ["Si", 0.4998, 0.333, 0.0555], ["Si", 0.6667, 0.6664, 0.0554], ["Si", 0.8332, 0.0004, 0.0553], ["Si", 0.6673, 0.1674, 0.0551], ["Si", 0.833, 0.5005, 0.056], ["Si", 0.0006, 0.8334, 0.0558], ["Si", 0.0004, 0.3335, 0.0548], ["C", 0.1667, 0.5, 0.0692], ["C", 0.3333, 0.8333, 0.0692], ["C", 0.1667, 1.0, 0.0692], ["C", 0.3333, 0.3333, 0.0692], ["C", 0.5, 0.6667, 0.0692], ["C", 0.5, 0.1667, 0.0692], ["C", 0.6667, 0.5, 0.0692], ["C", 0.8333, 0.8333, 0.0692], ["C", 0.6667, 1.0, 0.0692], ["C", 0.8333, 0.3333, 0.0692], ["C", 0.0, 0.6667, 0.0692], ["C", 0.0, 0.1667, 0.0692], ["Si", 0.1667, 0.5, 0.1109], ["Si", 0.3333, 0.8333, 0.1109], ["Si", 0.1667, 1.0, 0.1109], ["Si", 0.3333, 0.3333, 0.1109], ["Si", 0.5, 0.6667, 0.1109], ["Si", 0.5, 0.1667, 0.1109], ["Si", 0.6667, 0.5, 0.1109], ["Si", 0.8333, 0.8333, 0.1109], ["Si", 0.6667, 1.0, 0.1109], ["Si", 0.8333, 0.3333, 0.1109], ["Si", 0.0, 0.6667, 0.1109], ["Si", 0.0, 0.1667, 0.1109], ["C", 0.1667, 0.6667, 0.1248], ["C", 0.3333, 0.0, 0.1248], ["C", 0.1667, 0.1667, 0.1248], ["C", 0.3333, 0.5, 0.1248], ["C", 0.5, 0.8333, 0.1248], ["C", 0.5, 0.3333, 0.1248], ["C", 0.6667, 0.6667, 0.1248], ["C", 0.8333, 0.0, 0.1248], ["C", 0.6667, 0.1667, 0.1248], ["C", 0.8333, 0.5, 0.1248], ["C", 0.0, 0.8333, 0.1248], ["C", 0.0, 0.3333, 0.1248], ["Si", 0.1667, 0.6667, 0.1664], ["Si", 0.3333, 0.0, 0.1664], ["Si", 0.1667, 0.1667, 0.1664], ["Si", 0.3333, 0.5, 0.1664], ["Si", 0.5, 0.8333, 0.1664], ["Si", 0.5, 0.3333, 0.1664], ["Si", 0.6667, 0.6667, 0.1664], ["Si", 0.8333, 0.0, 0.1664], ["Si", 0.6667, 0.1667, 0.1664], ["Si", 0.8333, 0.5, 0.1664], ["Si", 0.0, 0.8333, 0.1664], ["Si", 0.0, 0.3333, 0.1664], ["C", 1.0, 0.5, 0.1801], ["C", 0.1667, 0.8333, 0.1801], ["C", 0.0, 0.0, 0.1801], ["C", 0.1667, 0.3333, 0.1801], ["C", 0.3333, 0.6667, 0.1801], ["C", 0.3333, 0.1667, 0.1801], ["C", 0.5, 0.5, 0.1801], ["C", 0.6667, 0.8333, 0.1801], ["C", 0.5, 1.0, 0.1801], ["C", 0.6667, 0.3333, 0.1801], ["C", 0.8333, 0.6667, 0.1801], ["C", 0.8333, 0.1667, 0.1801], ["Si", 1.0, 0.5, 0.2219], ["Si", 0.1667, 0.8333, 0.2219], ["Si", 0.0, 0.0, 0.2219], ["Si", 0.1667, 0.3333, 0.2219], ["Si", 0.3333, 0.6667, 0.2219], ["Si", 0.3333, 0.1667, 0.2219], ["Si", 0.5, 0.5, 0.2219], ["Si", 0.6667, 0.8333, 0.2219], ["Si", 0.5, 1.0, 0.2219], ["Si", 0.6667, 0.3333, 0.2219], ["Si", 0.8333, 0.6667, 0.2219], ["Si", 0.8333, 0.1667, 0.2219], ["C", 0.1667, 0.6667, 0.2358], ["C", 0.3333, 0.0, 0.2358], ["C", 0.1667, 0.1667, 0.2358], ["C", 0.3333, 0.5, 0.2358], ["C", 0.5, 0.8333, 0.2358], ["C", 0.5, 0.3333, 0.2358], ["C", 0.6667, 0.6667, 0.2358], ["C", 0.8333, 0.0, 0.2358], ["C", 0.6667, 0.1667, 0.2358], ["C", 0.8333, 0.5, 0.2358], ["C", 0.0, 0.8333, 0.2358], ["C", 0.0, 0.3333, 0.2358], ["H", 0.1667, 0.6667, 0.2593], ["H", 0.3333, 0.0, 0.2593], ["H", 0.1667, 0.1667, 0.2593], ["H", 0.3333, 0.5, 0.2593], ["H", 0.5, 0.8333, 0.2593], ["H", 0.5, 0.3333, 0.2593], ["H", 0.6667, 0.6667, 0.2593], ["H", 0.8333, 0.0, 0.2593], ["H", 0.6667, 0.1667, 0.2593], ["H", 0.8333, 0.5, 0.2593], ["H", 0.0, 0.8333, 0.2593], ["H", 0.0, 0.3333, 0.2593], ["Si", 0.6783, 0.5229, 0.8796], ["Zr", 0.5272, 0.561, 0.786], ["O", 0.696, 0.8296, 0.9637], ["Zr", 0.6928, 0.4922, 0.6665], ["O", 0.3105, 0.9267, 0.68], ["O", 0.0649, 0.4297, 0.9233], ["O", 0.6033, 0.4424, 0.7596], ["O", 0.3941, 0.8733, 0.8706], ["O", 0.0157, 0.3741, 0.6876], ["O", 0.237, 0.0801, 0.821], ["O", 0.6397, 0.016, 0.7149], ["O", 0.4691, 0.4102, 0.8152], ["O", 0.3771, 0.8859, 0.7974], ["O", 0.9692, 0.4871, 0.7364], ["O", 0.3388, 0.5083, 0.9149], ["O", 0.3498, 0.6655, 0.6382], ["Si", 0.5579, 0.9039, 0.8768], ["O", 0.6378, 0.8111, 0.639], ["O", 0.2287, 0.6996, 0.7566], ["O", 0.6065, 0.3598, 0.8668], ["Si", 0.1468, 0.804, 0.6735], ["O", 0.3386, 0.5983, 0.8595], ["O", 0.8652, 0.142, 0.8247], ["O", 0.7127, 0.5331, 0.9172], ["Zr", 0.9314, 0.5488, 0.9267], ["O", 0.6899, 0.7106, 0.8053], ["O", 0.1944, 0.854, 0.9654], ["O", 0.6774, 0.3692, 0.9645], ["O", 0.4518, 0.1834, 0.7832], ["O", 0.1352, 0.5844, 0.8085], ["Zr", 0.9581, 0.5911, 0.832], ["O", 0.4843, 0.6831, 0.6874], ["Zr", 0.9685, 0.176, 0.7808], ["O", 0.9947, 0.9956, 0.6424], ["O", 0.8333, 0.4785, 0.6909], ["Si", 0.4932, 0.6739, 0.6526], ["O", 0.8505, 0.8381, 0.9157], ["O", 0.956, 0.1381, 0.7378], ["O", 0.9816, 0.9781, 0.9647], ["O", 0.6049, 0.7099, 0.74], ["O", 0.1687, 0.9154, 0.7717], ["Si", 0.2081, 0.5652, 0.7782], ["O", 0.3976, 0.9719, 0.7389], ["O", 0.3543, 0.9993, 0.9178], ["O", 0.7901, 0.3395, 0.9094], ["O", 0.1819, 0.3445, 0.9626], ["Zr", 0.8031, 0.4291, 0.7621], ["O", 0.8346, 0.1687, 0.9628], ["Si", 0.5901, 0.4207, 0.9422], ["O", 0.6187, 0.2359, 0.739], ["Zr", 0.2117, 0.8942, 0.8818], ["O", 0.8463, 0.6914, 0.964], ["O", 0.8157, 0.6526, 0.6394], ["O", 0.6525, 0.3326, 0.6388], ["O", 0.655, 0.0608, 0.8932], ["Zr", 0.7717, 0.9085, 0.8204], ["O", 0.327, 0.1368, 0.9658], ["O", 0.4858, 0.2888, 0.9221], ["Si", 1.0, 0.9833, 0.6786], ["Zr", 0.193, 0.2603, 0.7286], ["Si", 0.988, 0.5028, 0.7011], ["O", 0.989, 0.5275, 0.9663], ["O", 0.5018, 0.0074, 0.6385], ["Zr", 0.7536, 0.9393, 0.732], ["O", 0.1477, 0.3413, 0.6395], ["O", 0.9983, 0.4799, 0.6378], ["O", 0.3646, 0.2298, 0.7302], ["O", 0.8302, 0.2885, 0.7871], ["O", 0.5377, 0.7752, 0.8986], ["O", 0.5845, 0.5148, 0.6992], ["O", 0.3505, 0.477, 0.7284], ["O", 0.0813, 0.7125, 0.9072], ["O", 0.9793, 0.9862, 0.7993], ["Si", 0.5056, 0.5933, 0.7145], ["O", 0.0395, 0.8566, 0.6856], ["Si", 0.0051, 0.3427, 0.6524], ["O", 0.5849, 0.8754, 0.8423], ["O", 0.0924, 0.9831, 0.8853], ["Si", 0.1478, 0.0339, 0.7911], ["Si", 0.7918, 0.2445, 0.823], ["O", 0.3711, 0.6174, 0.7921], ["Zr", 0.333, 0.7446, 0.831], ["O", 0.5187, 0.4929, 0.9631], ["Si", 0.8417, 0.8358, 0.9505], ["Si", 0.4241, 0.0654, 0.6611], ["Zr", 0.5443, 0.1847, 0.8937], ["Si", 0.2966, 0.8719, 0.7664], ["O", 0.8631, 0.5693, 0.7936], ["O", 0.3503, 0.1427, 0.6416], ["O", 0.7609, 0.9859, 0.7759], ["Zr", 0.8762, 0.2195, 0.9207], ["O", 0.8464, 0.9236, 0.695], ["O", 0.1281, 0.3968, 0.7678], ["O", 0.2938, 0.6246, 0.9621], ["O", 0.1415, 0.7971, 0.638], ["O", 0.8899, 0.389, 0.8424], ["O", 0.4847, 0.0081, 0.9652], ["Si", 0.491, 0.2686, 0.7532], ["Si", 0.9339, 0.9588, 0.8893], ["O", 0.9462, 0.1092, 0.9], ["O", 0.8394, 0.898, 0.8602], ["Si", 0.5371, 0.0828, 0.7195], ["O", 0.5273, 0.1573, 0.6883], ["O", 0.8345, 0.6153, 0.8644], ["Zr", 0.451, 0.2208, 0.827], ["O", 0.5034, 0.5282, 0.6402], ["O", 0.862, 0.1958, 0.6402], ["O", 0.1508, 0.7631, 0.8455], ["O", 0.6238, 0.1774, 0.8297], ["O", 0.1161, 0.6578, 0.69], ["Si", 0.3364, 0.9989, 0.9524], ["O", 0.1722, 0.1768, 0.7713], ["Si", 0.4358, 0.6073, 0.8872], ["O", 0.5544, 0.5642, 0.8773], ["O", 0.1213, 0.1389, 0.6921], ["O", 0.3813, 0.1068, 0.8667], ["Si", 0.2216, 0.4811, 0.9402]]}, "definitions": "The barrier for holes is the channel's valence edge less the insulator's, and that for electrons is the insulator's conduction edge less the channel's. By our own rule, the glass's valence edge passes over one filled level for every 20 anions, which in oxides usually puts it 0.2 to 0.7 eV under the highest, and with nitrogen can put it further. Its conduction edge passes over up to as many empty levels that are spread over fewer than ten atoms.", "run_times": ["r²SCAN and HSE06 on the channel's crystal (8 atoms): 8 s on 16 vCPUs (Intel Xeon).", "melt, quench and vibrations of the glass with PET-MAD, 6 runs (105 atoms): 914 to 1,838 s each on 4 vCPUs (AMD EPYC, Intel Xeon).", "r²SCAN relaxation of the glass in the DFT code, 6 runs (105 atoms): 167 to 313 s each on 16 vCPUs (AMD EPYC).", "levels of the glass in the DFT code, once with HSE06 and twice with dielectric-dependent PBE0, 6 runs (105 atoms): 193 to 270 s each on 16 vCPUs (AMD EPYC).", "melt and quench of the insulator on the channel with PET-MAD, 10 runs (285 atoms): 733 to 1,445 s each on 16 vCPUs (AMD EPYC, Intel Xeon).", "r²SCAN relaxation of the stack in the DFT code, 10 runs (381 atoms): 179 to 457 s each on 16 vCPUs (AMD EPYC, Intel Xeon)."]}